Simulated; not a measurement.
{"formula": "Y2RhAl3", "space_group": "R-3m", "property": "Bader charges", "method": {"name": "r²SCAN, with Bader's analysis of the density", "program": "our DFT code", "known_error": "In our tests on over 100 crystals, our DFT code's and VASP's mean charges of an element differed by 0.01 e in the median, and by about 0.3 e at most, in perchlorates, where our DFT code's match a calculation with all the electrons."}, "notes": ["A Bader charge is not an oxidation state: in a salt it's usually smaller, and in an alloy it also counts how the atoms share the space.", "Our own script averages the atoms' charges, and gives any maximum of the density on a bond between two like atoms of a non-metal or metalloid to those atoms.", "Electrons between the atoms, as in an electride, count as an atom's unless the density has a maximum there."], "values": {"mean_charges_e": {"Y": 1.48, "Rh": -2.5, "Al": -0.15}, "mean_basin_volumes_Å3": {"Y": 16.1, "Rh": 28.7, "Al": 17.9}}, "structure": {"cell": {"a": 5.493, "c": 13.168}, "sites": [["Y", "6c", 0, 0, 0.3747], ["Rh", "3a", 0, 0, 0], ["Al", "9d", 0.5, 0, 0.5]], "relaxed_in": "r²SCAN", "starting_structure": "a calculated one from the Alexandria database"}, "ground_state": {"method": "r²SCAN", "program": "our DFT code", "energy_above_hull_meV_per_atom": 24, "magnetic_order": "none"}, "notes_on_the_results": {"notes": ["The remaining notes are on the crystal's structure and ground state.", "The crystal lies 24 meV per atom above another structure of this formula, one from Alexandria in space group P6_3/mmc."]}, "run_times": {"this_property": ["Our DFT code, r²SCAN single point with Bader charges (6 atoms, 9×9×9 k-mesh): 17 s on 4 vCPUs (Intel Xeon)."]}}